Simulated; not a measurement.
{"formula": "AuTeI", "space_group": "P2_1/c", "property": "relaxed structure and ground state", "method": {"name": "r²SCAN0", "program": "dft", "in_general": "The crystal is relaxed with density functional theory in a plane-wave PAW code, using r²SCAN0, a hybrid of r²SCAN with a quarter of exact exchange, with spin. DFT starts from a learned potential's guess (PET-MAD or PET-OMat) where that lies near the starting structure, and from the starting structure too where the guess goes far. A few collinear magnetic orders are tried wherever a moment survives, and the relaxation keeps the starting symmetry unless such an order lowers it. All this is at 0 K, for perfectly ordered crystals, without zero-point energy, spin–orbit coupling, a Hubbard U or long-range dispersion forces. Here r²SCAN relaxes each crystal first and searches its magnetic orders. r²SCAN0 then relaxes it again on a coarser k-mesh, and its energy is corrected to the usual mesh by the change that r²SCAN shows between the two. In HSE06, where we tested it, that leaves an error of about 2 meV per atom in an insulator, and up to 20 in a metal. Where both functionals give a crystal no moments and a gap of over 0.15 eV, and r²SCAN shows that the coarser mesh displaces its structure, that is corrected in the same way.", "caveats": ["Spin–orbit coupling, which is left out, may narrow this gap. In our tests on 207 iodides, pooled over methods from PBE and r²SCAN to hybrids and G₀W₀, it took 0.2 eV off the gap in the median, and up to 0.5."]}, "values": {"volume_Å3_per_atom": 34.96, "density_g_per_cm3": 7.15, "formation_energy_eV_per_atom": -0.187, "band_gap_eV": 2.29, "least_direct_gap_eV": 2.31, "magnetic_order": "none"}, "structure": {"cell": {"a": 7.774, "b": 7.796, "c": 7.236, "beta": 106.94}, "sites": [["Au", "4e", 0.0405, 0.1377, 0.2633], ["Te", "4e", 0.1521, 0.6314, 0.9911], ["I", "4e", 0.313, 0.0744, 0.1152]], "relaxed_in": "r²SCAN0", "starting_structure": "a measured one from the Crystallography Open Database", "before_relaxation": {"space_group": "P2_1/c", "cell": {"a": 7.313, "b": 7.624, "c": 7.255, "beta": 106.26}, "sites": [["Au", "4e", 0.0346, 0.1395, 0.263], ["Te", "4e", 0.172, 0.6301, 0.991], ["I", "4e", 0.3242, 0.0857, 0.1108]]}}, "measured": ["Measured at an unlisted temperature: a = 7.313 Å, b = 7.624 Å, c = 7.255 Å and β = 106.26° (Fenner and Mootz, Journal of Solid State Chemistry, 1978; COD 1510182). The relaxed volume is 8.0% larger. In the measured cell, the relaxed fractional coordinates put every atom within 0.15 Å of its measured place."], "notes_on_the_results": {"notes": ["Relaxed AuTeI: space group P2_1/c, 12 atoms in the primitive cell, 34.96 Å³ per atom, 7.15 g/cm³", "Neighbours: Au has 3 Te (1 at 2.64, 1 at 2.65 and 1 at 2.70 Å) and 3 I (1 at 2.68, 1 at 3.59 and 1 at 3.66 Å) [AuTe₃I square, angles 73 to 101°]. Te has 3 Au (1 at 2.64, 1 at 2.65 and 1 at 2.70 Å) and 1 Te at 3.16 Å. I has 3 Au (1 at 2.68, 1 at 3.59 and 1 at 3.66 Å). The shortest Au–Au distance is 3.94 Å.", "The strongest bonds, judged by their lengths, form layers, and the shortest contact between those is I–I at 3.92 Å.", "DFT ends in this structure both from the starting structure and from a learned potential's guess.", "Formation energy: −0.187 eV per atom, from fcc Au (space group Fm-3m), trigonal Te (space group P3_121) and solid I₂ (space group Cmce).", "Magnetism: no moments.", "r²SCAN had relaxed the crystal to 35.15 Å³ per atom.", "Band gap (r²SCAN0): 2.29 eV, indirect, from a point near k = (0.02, 0.4, 0.08) to a point near k = (0, 0.4, 0). At their nearest, the two edges' k-points lie 0.08 Å⁻¹ apart. The least direct gap is 2.31 eV, at a point near k = (0, 0.4, 0). Spin–orbit coupling, which is left out, may narrow this gap. In our tests on 207 iodides, pooled over methods from PBE and r²SCAN to hybrids and G₀W₀, it took 0.2 eV off the gap in the median, and up to 0.5. On this structure r²SCAN's gap is 1.24 eV, and its least direct gap is 1.27 eV. Here k is in the reciprocal axes of the conventional cell."]}, "run_times": {"this_calculation": ["r²SCAN single point, 3 runs (12 atoms): from 9 s (12 k-points) to 15 s (30 k-points, spin-polarised) on 4 vCPUs (AMD EPYC), summing to 39 s.", "r²SCAN single point (12 atoms, 128 k-points): 22 s on 16 vCPUs (Intel Xeon).", "r²SCAN relaxation, 2 runs (12 atoms): 23 s (3×3×3 k-mesh, 9 steps) and 24 s (96 k-points, 5 steps) on 16 vCPUs (AMD EPYC).", "r²SCAN relaxation, 2 runs (12 atoms, 16 k-points, 6 steps): 13 to 21 s each on 4 vCPUs (AMD EPYC).", "r²SCAN0 relaxation (12 atoms, 12 k-points, 7 steps): 62 s on 16 vCPUs (AMD EPYC).", "r²SCAN single point with band energies, 2 runs (12 atoms, 24 k-points): 11 s (bands at 44 k-points) and 17 s (bands at 85 k-points) on 16 vCPUs (AMD EPYC).", "r²SCAN single point with band energies (12 atoms, 24 k-points, bands at 34 k-points): 26 s on 4 vCPUs (AMD EPYC).", "r²SCAN0 single point with band energies (12 atoms, 36 k-points, bands at 6 k-points): 96 s on 16 vCPUs (Intel Xeon).", "Together these used 75 vCPU-minutes."]}}